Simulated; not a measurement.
{"formula": "Co3Ni4Rh", "space_group": "C2/m", "property": "plasma frequency and Fermi velocity", "method": {"name": "r²SCAN", "program": "The DFT code and BoltzTraP2 26.3.1", "known_error": "In our tests on 28 metals, its plasma frequencies missed the measured ones by 13% in the median and were mostly too high, most of all in the magnets Fe and FeSn, at 1.7 and 2.6 times the measured."}, "notes": ["BoltzTraP2 interpolated the bands from 1663 irreducible k-points. The sums over the Fermi surface are at 300 K, without spin–orbit coupling. The plasma frequency is Drude's, unscreened. All electrons are taken to have one mean free path λ, which isn't calculated. Correlations that make electrons heavier are left out.", "These are the figures of the magnetic order that is given, and can change much with that order.", "The remaining notes are on the crystal's structure and ground state.", "r²SCAN puts the magnetic metals Cr, Fe and Co too low in energy beside many of their compounds, so one that has been made can seem unstable, most of all where that element is among its competing phases.", "r²SCAN can give a metal moments that are too large, or that the real one lacks, and can choose the wrong order."], "caution": "The crystal's structure or ground state is in some doubt; see the notes after the results.", "values": {"plasma_frequency_eV": 5.84, "rms_fermi_velocity_1e5_m_per_s": 3.93, "resistivity_times_mean_free_path_1e-16_ohm_m2": 7.02, "lowest_plasma_frequency_eV": 4.63, "highest_plasma_frequency_eV": 6.87, "resistivity_times_mean_free_path_along_best_axis_1e-16_ohm_m2": 4.94, "resistivity_times_mean_free_path_along_worst_axis_1e-16_ohm_m2": 12.4, "spin_polarisation_of_current_percent": 33}, "structure": {"cell": {"a": 16.921, "b": 2.519, "c": 4.313, "beta": 104.48}, "sites": [["Co", "2a", 0, 0, 0], ["Co", "4i", 0.2501, 0, 0.2492], ["Ni", "4i", 0.1285, 0, 0.4631], ["Ni", "4i", 0.3729, 0, 0.0324], ["Rh", "2d", 0, 0.5, 0.5]], "relaxed_in": "r²SCAN", "starting_structure": "a calculated one from the Alexandria database"}, "ground_state": {"method": "r²SCAN", "program": "dft", "energy_above_hull_meV_per_atom": 52, "magnetic_order": "ferromagnetic"}, "notes_on_the_results": {"notes": ["The plasma frequency is 6.87 eV along b, 5.80 at 6° from c and 4.63 at 6° from the normal to the bc plane, with a root mean square of 5.84.", "The resistivity times λ is 4.94 × 10⁻¹⁶ Ω m² along b, 6.94 at 3° from c and 12.4 at 3° from the normal to the bc plane, with a harmonic mean of 7.02.", "The mean plasma frequency is 4.76 eV for the majority spin and 3.37 eV for the minority spin, which add in squares. In these sums the two spins have 0.15 and 0.79 states per eV and atom, with root-mean-square velocities of 8.06 and 2.48 × 10⁵ m/s. With one relaxation time, the current's spin polarisation is 33%, in favour of the majority spin.", "The remaining notes are on the crystal's structure and ground state.", "The ground state leaves out spin–orbit coupling, which is strong on Rh, and can change or remove the moments, and with them the order and any gap."]}, "run_times": {"this_property": ["r²SCAN single point with band energies, 9 runs (8 atoms, 960 k-points, spin-polarised): from 23 s (bands at 338 k-points) to 38 s (bands at 320 k-points) on 16 vCPUs (AMD EPYC), summing to 4.4 min.", "BoltzTraP2, band interpolation and Boltzmann transport, 3 runs (8 atoms): from 49 s (23 bands, 264 irreducible k-points) to 63 s (24 bands, 676 irreducible k-points) on 4 vCPUs (AMD EPYC), summing to 2.8 min.", "Together these used 81 vCPU-minutes."]}}